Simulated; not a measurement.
{"formula": "HoNiBi", "space_group": "F-43m", "property": "relaxed structure and formation energy", "method": {"name": "r²SCAN", "program": "our DFT code", "known_error": "On compounds of trivalent lanthanides with 4f in the core in our tests, it missed measured volumes by 1.5% and five formation enthalpies by 0.1 eV per atom on average. Its competing phases and elements may have used one too. Put on one zero, their energies agreed within 0.13 meV per atom in nine of ten, but about one magnetic run in fifty ended in another state."}, "notes": ["A learned potential took the relaxation's first steps, and DFT finished it. No distortion of lower symmetry was looked for, except any that an order of spins or orbitals brings, so the crystal may be unstable against one.", "The values with spin–orbit coupling rest on a further run, with no atom moved. All the others leave it out. In our tests on four compounds of Pb, formation energies lay 0.12 eV per atom below measured enthalpies on average without the coupling, and 0.03 below with it.", "The hull is built from a list of measured and predicted phases of these elements, in the same method. Most of those were relaxed by a learned potential and then loosely by DFT, which in a few left the potential's cell as it was.", "Ho is calculated as trivalent, with its 4f electrons held in the core, so their moment and levels are left out. Its PAW file is pslibrary's, regenerated with an added f projector that was set by agreement with VASP.", "Without spin–orbit coupling, the gap in r²SCAN of a compound of Pb, Bi or Po can be far wider than the real one, as it is in PbTe and Bi₂Te₃.", "Its values with spin–orbit coupling are our DFT code's without it, plus the changes that VASP finds in r²SCAN, since our DFT code can't add it with our PAW files that hold 4f electrons in the core."], "caution": "Some of these results are doubtful; see the notes after them.", "values": {"formation_energy_eV_per_atom": -0.766, "energy_above_hull_meV_per_atom": 0, "band_gap_eV": 0.3, "gap_is_direct": false, "least_direct_gap_eV": 0.81, "density_g_per_cm3": 10.92, "volume_Å3_per_atom": 21.92, "magnetic_order_without_4f_moments": "none", "formation_energy_with_spin_orbit_eV_per_atom": -0.731, "band_gap_with_spin_orbit_eV": 0.24, "least_direct_gap_with_spin_orbit_eV": 0.79, "dimensions_of_bonding": 3, "is_polar": false, "nearest_neighbours_Å": {"Ho–Ni": 2.77, "Ni–Bi": 2.77}, "neighbours": {"Ho": "4 Ni at 2.77 Å and 6 Bi at 3.20 Å", "Ni": "4 Ho at 2.77 Å and 4 Bi at 2.77 Å", "Bi": "4 Ni at 2.77 Å and 6 Ho at 3.20 Å"}, "lowest_mixture_of_other_formulas": [{"formula": "HoBi", "space_group": "Fm-3m", "share_of_atoms": 0.667, "formation_energy_eV_per_atom": -1.075, "structure_is_from": "the Materials Project"}, {"formula": "Ni", "share_of_atoms": 0.333}], "energy_above_that_mixture_meV_per_atom": -49}, "structure": {"cell": {"a": 6.407}, "sites": [["Ho", "4a", 0, 0, 0], ["Ni", "4c", 0.25, 0.25, 0.25], ["Bi", "4b", 0.5, 0.5, 0.5]], "relaxed_in": "r²SCAN", "before_relaxation": {"source": "a calculated one from the Materials Project", "space_group": "F-43m", "cell": {"a": 6.414}, "sites": [["Ho", "4a", 0, 0, 0], ["Ni", "4c", 0.25, 0.25, 0.25], ["Bi", "4b", 0.5, 0.5, 0.5]]}}, "notes_on_the_results": {"notes": ["With a gap as narrow as this crystal's, r²SCAN can put the wrong valley lowest, as it does in Ge.", "The formation energy is relative to hcp Ho (with weak ferromagnetic 5d moments in r²SCAN; another order or stacking of that metal may lie slightly lower), ferromagnetic fcc Ni and rhombohedral Bi.", "Learned potentials relaxed some other structures of this formula and put them higher, and DFT didn't calculate them. The nearest is in space group P6_3/mmc, and is estimated to lie about 160 meV per atom higher.", "The relaxed crystal is itself among the listed phases, one from the Materials Project, and the Materials Project or the COD lists a sample in its space group.", "Formation energies here have false steps from one lanthanide to the next. The energy above the hull mostly cancels these steps. These calculations overstate the lanthanides' contraction. In our r²SCAN tests against measured cells, insulators' volumes were typically 2% too large with Pr or Nd and 1 to 2% too small with Dy to Tm, against 0.5% too large with Y, La or Lu.", "No moments survive from a start with parallel spins.", "The band gap is indirect, from Γ to X. The least direct gap lies at Γ.", "In VASP's r²SCAN, the gap with spin–orbit coupling is 0.24 eV, against 0.30 eV without it. Its band edges weren't searched for again with spin–orbit coupling, so its gap with that may be too wide. Its two gaps alone don't show whether spin–orbit coupling has inverted the bands."]}, "run_times": {"relaxation_and_ground_state": ["Our DFT code, r²SCAN single point, 4 runs (3 atoms): from 5 s (6×6×6 k-mesh, light settings) to 7 s (5×5×5 k-mesh, spin-polarised) on 4 vCPUs (AMD EPYC), summing to 24 s.", "Our DFT code, r²SCAN relaxation (3 atoms, 7×7×7 k-mesh, 4 steps): 7 s on 4 vCPUs (AMD EPYC).", "Our DFT code, r²SCAN single point with band energies, 2 runs (3 atoms, 7×7×7 k-mesh): 4 s (bands at 6 k-points) and 8 s (bands at 72 k-points) on 4 vCPUs (AMD EPYC)."]}}